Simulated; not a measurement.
{"material": "Zn0.67Mg0.33O with Zr on 4.17% of the cation sites and compensating vacancies on 4.17% of the cation sites, stress-free", "wanted": "its permittivity, stiffness and piezoelectric constants", "series": ["Zn0.67Mg0.33O with 2 X on cation sites and 2 cation vacancies, in a cell of 48 formula units, stress-free: the element X changes", "Zn0.67Mg0.33O with n Zr on cation sites and n cation vacancies, in a cell of 48 formula units, stress-free: the number n changes"], "method": "Plane-wave PAW DFT in our DFT code, at 0 K, in a neutral periodic cell of 48 formula units, Zn28Mg16Zr2O48, with a smooth cutoff centred at 570 eV (510 in HSE06). Structures were searched with the learned potential PET-MAD, and relaxed on the forces of r²SCAN+rVV10. The cations are in one fixed quasi-random arrangement. Vacancies and guest anions are on the lowest sites that a search of the stress-free phase found. The cell's a and c are relaxed, and it keeps its hexagonal shape. Values in r²SCAN, PBEsol, LDA and HSE06 are each relaxed again in that functional, on its own lattice. Gaps are between the last filled and the first empty level on four k-points that include Γ, after a search for lower electronic states. Optical permittivities and Born charges are by perturbation theory, on k-points that our DFT code refines. The ions' harmonic response, the stiffness and the Berry phases are by finite differences on a shifted 2×2×2 k-mesh, and in HSE06 on those four points.", "definitions": "Permittivities are relative and at fixed strain, stiffnesses are at fixed field, and piezoelectric constants are the proper ones. All are those of one domain, with no part from moving walls, hopping defects or a change of phase. Axis 3 is c, from a cation to the anion that it bonds along c, and the tensors are averaged about it. d33f = e33/C33 and e31f = e31 − e33·C13/C33 are a clamped film's, kt² = e33²/(e33² + ε₀·ε33·C33), and the sound speed is the longitudinal one at open circuit. The effective polar frequency is that at which one vibration with all the Born charges' strength would give the ions' part of the permittivity. The shifts are means along axis 3, for a field or a strain along it, and linearity is tested only there. Coordinations are Hoppe's effective ones.", "known_errors": ["Mean errors of r²SCAN+rVV10 against measurements at room temperature, with marks that were set beforehand: undoped wurtzites' stiffness, 5% on 15 values (mark 10%); undoped wurtzites' piezoelectric constants, 17% on 6 values (mark 20%); undoped wurtzites' static permittivity, 8% on 5 values (mark 15%); d33 in wurtzite alloys other than AlScN, 57% on 4 values (mark 30%), which misses; their gain in d33, 37% on 6 changes with doping (mark 50%); wurtzites' optical permittivity, 12% on 11 values (mark 10%) and 37% on 5 changes with doping (mark 50%), which misses.", "For ZnO and its alloys alone, the sizes were off by these amounts: static permittivity +12 to +18% (2 values); constants e +9 to +43% (3 values); constants d +71 to +122% (2 values); stiffness −19 to +14% (5 values); optical permittivity +13 to +20% (7 values).", "Most alloys' measured values are films' or resonators', and laboratories differ by up to about half, so that error may not all be the method's. Strained films, GaN's piezoelectric constants and hosts other than AlN, GaN and ZnO weren't checked against measurements.", "Against denser k-meshes, in three alloys, the semilocal permittivities, stiffnesses and e33 moved by 0.2% at most, and the shears' e by under 2%.", "In 8 polar cells VASP, along our DFT code's patterns of shifts, differed on average by 12.6% in the ions' part of ε33, 1.2% in e33 and 0.3% in C33.", "In 12 nitride alloys, the standard deviation between two or three quasi-random arrangements was 0 to 8% in e33, 1 to 12% in d33f and 0 to 5% in ε33."], "phases": {"wurtzite": {"static_permittivity_33": {"r²SCAN+rVV10": 11.37, "r²SCAN": 11.13, "PBEsol": 12.04, "LDA": 11.35, "HSE06": 10.65}, "static_permittivity_11": {"r²SCAN+rVV10": 7.29, "r²SCAN": 7.35, "PBEsol": 7.93, "LDA": 7.57, "HSE06": 7.09}, "optical_permittivity_33": {"r²SCAN+rVV10": 3.69, "r²SCAN": 3.66, "PBEsol": 4.1, "LDA": 4.03, "HSE06": 3.37}, "optical_permittivity_11": {"r²SCAN+rVV10": 3.6, "r²SCAN": 3.57, "PBEsol": 3.97, "LDA": 3.91, "HSE06": 3.3}, "e33_C_per_m2": {"r²SCAN+rVV10": 1.79, "r²SCAN": 1.59, "PBEsol": 1.58, "LDA": 1.71, "HSE06": 1.43}, "e31_C_per_m2": {"r²SCAN+rVV10": -0.5, "r²SCAN": -0.47, "PBEsol": -0.47, "LDA": -0.51, "HSE06": -0.44}, "e15_C_per_m2": {"r²SCAN+rVV10": -0.38, "r²SCAN": -0.36, "PBEsol": -0.37, "LDA": -0.39, "HSE06": -0.34}, "d33_pm_per_V": {"r²SCAN+rVV10": 40.6, "r²SCAN": 28.0, "PBEsol": 28.8, "LDA": 33.1, "HSE06": 20.8}, "d31_pm_per_V": {"r²SCAN+rVV10": -15.1, "r²SCAN": -10.6, "PBEsol": -11.1, "LDA": -12.7, "HSE06": -7.9}, "d15_pm_per_V": {"r²SCAN+rVV10": -8.4, "r²SCAN": -8.0, "PBEsol": -8.9, "LDA": -9.0, "HSE06": -7.0}, "d33f_pm_per_V": {"r²SCAN+rVV10": 15.25, "r²SCAN": 12.36, "PBEsol": 12.66, "LDA": 13.19, "HSE06": 10.46}, "e31f_C_per_m2": {"r²SCAN+rVV10": -2.01, "r²SCAN": -1.64, "PBEsol": -1.63, "LDA": -1.85, "HSE06": -1.38}, "thickness_coupling_kt2_percent": {"r²SCAN+rVV10": 21.3, "r²SCAN": 16.7, "PBEsol": 15.8, "LDA": 18.3, "HSE06": 13.7}, "C33_GPa": {"r²SCAN+rVV10": 117, "r²SCAN": 129, "PBEsol": 125, "LDA": 129, "HSE06": 137}, "C11_GPa": {"r²SCAN+rVV10": 185, "r²SCAN": 184, "PBEsol": 175, "LDA": 188, "HSE06": 186}, "C12_GPa": {"r²SCAN+rVV10": 115, "r²SCAN": 110, "PBEsol": 105, "LDA": 116, "HSE06": 105}, "C13_GPa": {"r²SCAN+rVV10": 99, "r²SCAN": 95, "PBEsol": 91, "LDA": 101, "HSE06": 89}, "C44_GPa": {"r²SCAN+rVV10": 45, "r²SCAN": 45, "PBEsol": 41, "LDA": 43, "HSE06": 48}, "sound_speed_along_c_km_per_s": {"r²SCAN+rVV10": 5.65, "r²SCAN": 5.77, "PBEsol": 5.66, "LDA": 5.74, "HSE06": 5.87}, "gap_eV": {"r²SCAN+rVV10": 2.11, "r²SCAN": 2.12, "PBEsol": 1.54, "LDA": 1.68, "HSE06": 3.23}, "lattice_constants_A": {"r²SCAN+rVV10": [3.292, 4.992], "r²SCAN": [3.296, 5.029], "PBEsol": [3.294, 5.031], "LDA": [3.255, 4.964], "HSE06": [3.301, 5.054]}, "what_explains_them_in_r²SCAN+rVV10": {"c_over_a": 1.516, "mean_u": 0.4096, "least_and_most_buckling_of_a_column_A": [-0.06, 0.53], "volume_per_cation_site_A3": 23.42, "density_g_per_cm3": 4.682, "by_element": {"Zn": {"coordination": 4.0, "bond_A": 1.97, "bader_charge_e": 1.28, "born_charge_11_33_e": [2.01, 2.06], "shift_against_O_pm_per_MV_per_cm": 0.4, "shift_against_O_pm_per_percent_of_strain": 1.37}, "Mg": {"coordination": 4.0, "bond_A": 1.972, "bader_charge_e": 1.74, "born_charge_11_33_e": [1.89, 2.04], "shift_against_O_pm_per_MV_per_cm": 0.61, "shift_against_O_pm_per_percent_of_strain": 1.67}, "Zr": {"coordination": 4.6, "bond_A": 2.037, "bader_charge_e": 2.57, "born_charge_11_33_e": [3.99, 4.67], "shift_against_O_pm_per_MV_per_cm": 0.54, "shift_against_O_pm_per_percent_of_strain": 1.47}, "O": {"coordination": 3.8, "bond_A": 1.974, "bader_charge_e": -1.43, "born_charge_11_33_e": [-1.97, -2.07]}}, "largest_shear_stress_that_the_held_shape_leaves_GPa": 0.3, "vacancies'_and_guest_anions'_sites": [{"what": "cation vacancy", "bonded_sites": ["O", "O", "O", "O"], "nearest_dopant_A": 3.1, "nearest_vacancy_A": 3.1}, {"what": "cation vacancy", "bonded_sites": ["O", "O", "O", "O"], "nearest_dopant_A": 3.3, "nearest_vacancy_A": 3.1}], "effective_polar_frequency_11_33_per_cm": [442, 323], "ions'_part_of_the_permittivity_33": {"linear": 7.68, "between fields of ±1 MV/cm": 7.7}, "with_the_ions_clamped": {"e33_C_per_m2": -0.36, "C33_GPa": 272}, "ions'_part_of_e33_C_per_m2": {"linear": 2.15, "between strains of ±0.5%": 2.15}}}}, "changes": {"from": "ZnO with Mg on 33.3% of the cation sites, stress-free", "the wurtzite phase's static permittivity along c": {"r²SCAN+rVV10": 3.15, "r²SCAN": 2.81, "PBEsol": 3.02, "LDA": 2.86, "HSE06": 2.59, "methods_agree_on_the_sign": "yes"}, "the wurtzite phase's e33, in C/m²": {"r²SCAN+rVV10": 0.34, "r²SCAN": 0.2, "PBEsol": 0.2, "LDA": 0.26, "HSE06": 0.12, "methods_agree_on_the_sign": "yes"}, "the wurtzite phase's d33 with its plane clamped, in pm/V": {"r²SCAN+rVV10": 7.9, "r²SCAN": 5.32, "PBEsol": 5.4, "LDA": 6.17, "HSE06": 3.81, "methods_agree_on_the_sign": "yes"}, "the wurtzite phase's thickness coupling kt², in %": {"r²SCAN+rVV10": 8.5, "r²SCAN": 5.0, "PBEsol": 4.6, "LDA": 6.4, "HSE06": 2.8, "methods_agree_on_the_sign": "yes"}, "the wurtzite phase's C33, in GPa": {"r²SCAN+rVV10": -80, "r²SCAN": -68, "PBEsol": -65, "LDA": -77, "HSE06": -61, "methods_agree_on_the_sign": "yes"}}, "r²SCAN+rVV10_structure_of_the_wurtzite_phase": {"cell_A": [[9.875, 0.0, 0.0], [0.0, 11.403, 0.0], [0.0, 0.0, 9.984]], "fractional_positions": {"Zn": "0.9996 0.9988 0.0041; 0.1730 0.2454 0.0018; 0.0020 0.1639 0.2493; 0.0007 0.9952 0.4986; 0.1646 0.2539 0.5023; 0.0080 0.1630 0.7592; 0.1813 0.4144 0.7554; 0.1690 0.9173 0.2571; 0.1691 0.9236 0.7476; 0.3344 0.1676 0.2603; 0.5017 0.4179 0.2529; 0.4994 0.2515 0.5046; 0.3377 0.5033 0.0084; 0.4928 0.7505 0.0034; 0.5012 0.9184 0.2516; 0.4970 0.7504 0.5009; 0.4981 0.9162 0.7550; 0.8322 0.2535 0.0075; 0.6655 0.1673 0.2520; 0.6633 0.9964 0.5068; 0.8329 0.2335 0.4970; 0.6653 0.1665 0.7584; 0.6696 0.4966 0.0088; 0.8284 0.9194 0.2570; 0.6542 0.5087 0.4947; 0.8357 0.7468 0.5190; 0.6607 0.6747 0.7584; 0.8358 0.9189 0.7492", "Mg": "0.1683 0.4109 0.2495; 0.0003 0.4970 0.9666; 0.1584 0.7485 0.9383; 0.1535 0.7458 0.5232; 0.3310 0.9998 0.0042; 0.4991 0.2514 0.0044; 0.3330 0.9973 0.5023; 0.3375 0.1677 0.7495; 0.5000 0.4196 0.7566; 0.3356 0.6708 0.2593; 0.3249 0.4974 0.4984; 0.3369 0.6637 0.7452; 0.6674 0.0009 0.9999; 0.8399 0.4150 0.2822; 0.8312 0.7520 0.9751; 0.6633 0.6696 0.2470", "Zr": "0.0010 0.6693 0.2210; 0.8451 0.4232 0.7057", "O": "0.9991 0.9959 0.2038; 0.1685 0.2445 0.1991; 0.0017 0.1623 0.4487; 0.1736 0.4089 0.4409; 0.0001 0.0027 0.6971; 0.1689 0.2488 0.7033; 0.9985 0.1685 0.9561; 0.1755 0.4131 0.9600; 0.9967 0.4927 0.1946; 0.1755 0.7530 0.1944; 0.9936 0.6913 0.4210; 0.1681 0.9116 0.4556; 0.0109 0.4973 0.7514; 0.1750 0.7560 0.7213; 0.9982 0.6659 0.0005; 0.1654 0.9210 0.9488; 0.3334 0.0016 0.2024; 0.4994 0.2517 0.2011; 0.3349 0.1642 0.4580; 0.4972 0.4173 0.4520; 0.3376 0.0037 0.6984; 0.5045 0.2548 0.7049; 0.3387 0.1644 0.9465; 0.5024 0.4172 0.9530; 0.3346 0.5044 0.2073; 0.4981 0.7515 0.2023; 0.3254 0.6679 0.4579; 0.4989 0.9161 0.4494; 0.3391 0.4988 0.6954; 0.4983 0.7522 0.6984; 0.3335 0.6644 0.9435; 0.4993 0.9175 0.9536; 0.6661 0.0023 0.1971; 0.8344 0.2543 0.2083; 0.6622 0.1631 0.4510; 0.8219 0.4099 0.4862; 0.6649 0.0028 0.7053; 0.8385 0.2445 0.7016; 0.6668 0.1688 0.9556; 0.8246 0.4127 0.9257; 0.6772 0.4988 0.2100; 0.8242 0.7559 0.1866; 0.6670 0.6711 0.4449; 0.8295 0.9158 0.4538; 0.6629 0.5076 0.7007; 0.8249 0.7532 0.7133; 0.6617 0.6637 0.9580; 0.8331 0.9209 0.9487"}}, "run_times": ["one phase's search with PET-MAD, and its r²SCAN+rVV10 relaxations in our DFT code, 2 runs (94 atoms): 285 to 960 s each on 8 vCPUs (AMD EPYC).", "r²SCAN+rVV10 relaxations and responses to fields and strains, for 1 phase, in our DFT code (94 atoms): 5,374 s on 16 vCPUs (Intel Xeon).", "the phases relaxed again in r²SCAN, in our DFT code, with steps from PET-MAD (94 atoms): 65 s on 8 vCPUs (Intel Xeon).", "r²SCAN relaxations and responses to fields and strains, for 1 phase, in our DFT code (94 atoms): 2,515 s on 16 vCPUs (Intel Xeon).", "the phases relaxed again in PBEsol, in our DFT code, with steps from PET-MAD (94 atoms): 177 s on 8 vCPUs (Intel Xeon).", "PBEsol relaxations and responses to fields and strains, for 1 phase, in our DFT code (94 atoms): 1,794 s on 16 vCPUs (Intel Xeon).", "the phases relaxed again in LDA, in our DFT code, with steps from PET-MAD (94 atoms): 57 s on 8 vCPUs (Intel Xeon).", "LDA relaxations and responses to fields and strains, for 1 phase, in our DFT code (94 atoms): 1,739 s on 16 vCPUs (Intel Xeon).", "HSE06 relaxations and responses to fields and strains, for 1 phase, in our DFT code (94 atoms): 7,065 s on 16 vCPUs (Intel Xeon)."]}